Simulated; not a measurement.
{"material": "amorphous Zn₄₁In₂₉Si₂₃Sn₇ oxide", "family": "amorphous oxide semiconductors", "design": {"base": "Zn", "second": "Si", "second_percent": 23, "third": "In", "third_percent": 29, "fourth": "Sn", "fourth_percent": 7}, "nominal_atomic_percent": {"In": 11.86, "O": 59.1, "Si": 9.41, "Sn": 2.86, "Zn": 16.77}, "method": "One cell of this glass, which learned potentials quenched from the melt and DFT then relaxed. One cell's values scatter about the glass's. Springs kept the hot anions from pairing. So fast a quench leaves more disorder than a real glass has, and the composition may really crystallise or unmix. VASP then calculated the cells in r²SCAN+rVV10 at one k-point, without spin. A cell counts as relaxed if no force is over 0.15 eV/Å. A learned potential proposes how the ions follow a strain or a field, and directions in which it slides are pinned. That can leave one cell's modulus a fifth too high. The moduli are Voigt's averages, an upper bound. Neighbours are counted within 1.32 times the cation's usual distance to its three nearest anions, and their means are over the cations. The mean bond length averages each kind of bond's median. The formation energy is from the elements' crystals and molecules, whose runs had their own cutoff and k-meshes, with no correction. The electrons' responses are plain r²SCAN's. ε∞ is from our DFT code, by perturbation theory on a 3×3×3 mesh, with the cells as VASP had relaxed them. The ions' part of κ is VASP's, with Born charges from a finite field at one k-point. The spectrum is VASP's, of independent electrons on a 3×3×3 mesh, with the empty bands raised by HSE06's shift. Tauc's line is fitted where α is 30,000 to 200,000 per cm, and no gap is given where it ends well below the cells' lowest transitions. The index is at 633 nm, from our DFT code's ε∞, with that spectrum's dispersion.", "check_against_measurements": {"summary": "Against measurements on dense films and bulk glasses of oxides and oxynitrides, this method's mean error, and its root-mean-square error in a change, were: density 1% low and 5% (45 cases); Young's modulus 18% low and 21% (29 cases); index 1% high and 3% (34 cases); dielectric constant κ 3% low and 37% (76 cases); Tauc gap 13% low and 23% (31 cases, and 1 with no value). Over amorphous materials of all sorts, they were 1% high and 2% for 50 bond lengths, and 1% high and 13% for 53 coordination numbers. No formation energy or thermal conductivity was compared. Those cases had ε∞ from VASP's finite field at one k-point, so the index and κ with our DFT code's ε∞ haven't been compared with measurements.", "properties": {"density": {"bar": "met", "least_change_taken_as_resolved": "12%"}, "Young's modulus": {"bar": "missed, with an error in a change of 21% (23% among films), against a bar of 11% and 64% for predicting no change", "least_change_taken_as_resolved": "26%"}, "refractive index": {"bar": "missed, with an error in a change of 4.1% among films, against a bar of 3.5% and 19% for predicting no change", "least_change_taken_as_resolved": "7%"}, "dielectric constant κ": {"bar": "missed, with an error in a change of 37% (45% among films), against a bar of 15% and 90% for predicting no change", "least_change_taken_as_resolved": "57%"}, "mean bond length": {"bar": "missed, with an error in a change of 2.7% among films, against a bar of 2% and 22% for predicting no change", "least_change_taken_as_resolved": "4%"}, "mean coordination number": {"bar": "missed, with an error in a change of 13% (15% among films), against a bar of 10% and 69% for predicting no change", "least_change_taken_as_resolved": "17%"}}}, "atoms_in_the_cell": {"In": 12, "O": 59, "Si": 9, "Sn": 3, "Zn": 17}, "density_g_per_cm3": 5.347, "youngs_modulus_gpa": 80.933, "mean_coordination": 4.61, "mean_bond_length_angstrom": 1.972, "formation_energy_ev_per_atom": -2.006, "static_dielectric_constant": 11.683, "refractive_index": 1.965, "bulk_modulus_gpa": 63.011, "shear_modulus_gpa": 31.469, "electronic_dielectric_constant": 3.709, "hse06_gap_between_levels_at_gamma_ev": 2.601, "failures": [], "structure_from_the_learned_potential": {"cubic_cell_side_angstrom": 10.814, "positions_angstrom": {"In": [[3.028, 1.548, 8.064], [7.127, 5.083, 1.375], [0.2, 2.128, 9.878], [3.528, 6.017, 5.113], [5.618, 2.507, 5.735], [2.284, 2.852, 4.687], [2.665, 4.466, 0.504], [6.169, 5.937, 7.314], [1.227, 7.674, 6.543], [5.183, 9.867, 0.755], [8.347, 4.179, 9.483], [6.802, 7.862, 4.113]], "O": [[1.169, 2.443, 8.084], [6.949, 3.199, 0.109], [10.198, 3.687, 5.754], [7.002, 0.341, 1.021], [2.097, 8.936, 10.337], [2.043, 4.619, 5.637], [6.481, 4.187, 8.467], [9.241, 2.637, 3.47], [6.036, 3.96, 2.792], [7.639, 6.222, 3.005], [10.211, 6.878, 5.843], [1.923, 0.861, 10.699], [1.421, 2.28, 2.884], [0.836, 3.687, 0.355], [5.159, 4.764, 5.798], [0.166, 9.528, 6.925], [4.854, 7.76, 0.65], [6.552, 1.058, 7.118], [4.067, 2.518, 3.637], [4.868, 6.669, 8.85], [3.421, 3.994, 9.31], [8.279, 9.225, 5.136], [6.584, 9.161, 2.443], [3.407, 9.884, 4.808], [0.168, 10.515, 9.429], [0.05, 5.087, 2.735], [7.628, 3.364, 5.456], [5.663, 8.984, 5.878], [0.491, 9.909, 3.876], [7.068, 6.751, 10.409], [1.823, 7.22, 4.567], [9.217, 1.21, 5.798], [9.05, 10.299, 2.648], [5.207, 5.208, 0.271], [3.563, 2.121, 6.186], [8.659, 10.173, 8.261], [3.857, 10.328, 7.435], [2.777, 6.4, 10.617], [3.48, 4.896, 2.503], [0.453, 9.885, 1.257], [9.744, 5.019, 8.246], [8.505, 9.036, 0.483], [6.035, 9.531, 9.69], [10.153, 7.854, 2.719], [7.525, 6.214, 5.704], [9.862, 8.108, 8.898], [4.882, 7.009, 3.89], [4.669, 1.491, 9.348], [7.413, 7.559, 7.866], [0.354, 6.993, 0.188], [2.325, 7.825, 1.956], [8.983, 2.183, 9.188], [9.937, 1.787, 0.868], [4.116, 2.871, 1.048], [9.038, 4.828, 0.596], [3.782, 10.662, 1.995], [3.382, 7.817, 6.599], [1.4, 6.087, 7.943], [6.119, 0.957, 4.421]], "Si": [[1.187, 10.231, 10.692], [5.426, 6.689, 10.384], [10.433, 9.43, 2.584], [10.174, 9.596, 8.338], [7.819, 9.905, 1.678], [4.086, 9.269, 6.187], [4.505, 3.587, 2.513], [1.845, 7.571, 0.432], [9.088, 2.688, 5.067]], "Sn": [[5.229, 3.339, 9.901], [10.574, 3.235, 2.105], [7.789, 8.516, 9.529]], "Zn": [[6.857, 4.908, 4.366], [4.043, 6.885, 2.216], [6.916, 10.537, 5.617], [3.116, 5.889, 8.688], [9.887, 6.344, 1.523], [2.677, 1.398, 1.636], [5.564, 10.805, 8.365], [2.232, 8.909, 3.627], [4.575, 0.271, 3.697], [9.958, 10.317, 5.216], [0.105, 6.452, 4.042], [9.193, 5.253, 6.334], [10.728, 6.363, 9.236], [8.607, 7.854, 6.427], [8.135, 1.672, 0.308], [0.827, 4.185, 7.172], [8.389, 1.261, 7.636]]}}, "structure_relaxed_by_dft": {"cubic_cell_side_angstrom": 10.787, "positions_angstrom": {"In": [[3.012, 1.524, 8.062], [7.107, 5.032, 1.384], [0.189, 2.123, 9.841], [3.514, 5.99, 5.067], [5.592, 2.509, 5.744], [2.232, 2.834, 4.687], [2.656, 4.457, 0.514], [6.147, 5.929, 7.282], [1.236, 7.647, 6.527], [5.151, 9.859, 0.744], [8.311, 4.173, 9.459], [6.801, 7.834, 4.101]], "O": [[1.151, 2.417, 8.045], [6.927, 3.185, 0.114], [10.205, 3.661, 5.719], [6.957, 0.349, 1.017], [2.097, 8.912, 10.3], [2.039, 4.62, 5.621], [6.445, 4.175, 8.442], [9.176, 2.68, 3.436], [6.016, 3.925, 2.811], [7.643, 6.199, 2.979], [10.198, 6.849, 5.838], [1.937, 0.867, 10.653], [1.379, 2.285, 2.871], [0.828, 3.689, 0.324], [5.146, 4.741, 5.776], [0.169, 9.499, 6.901], [4.862, 7.752, 0.645], [6.529, 1.064, 7.097], [4.017, 2.479, 3.634], [4.865, 6.656, 8.825], [3.403, 3.975, 9.286], [8.269, 9.196, 5.112], [6.56, 9.15, 2.459], [3.411, 9.87, 4.811], [0.168, 10.499, 9.395], [0.087, 5.091, 2.723], [7.622, 3.369, 5.481], [5.663, 8.966, 5.882], [0.507, 9.916, 3.856], [7.073, 6.711, 10.386], [1.831, 7.222, 4.55], [9.199, 1.204, 5.764], [9.028, 10.309, 2.64], [5.19, 5.192, 0.278], [3.535, 2.121, 6.186], [8.63, 10.15, 8.234], [3.835, 10.292, 7.441], [2.776, 6.382, 10.592], [3.471, 4.879, 2.53], [0.453, 9.871, 1.241], [9.717, 4.995, 8.224], [8.482, 9.027, 0.492], [6.024, 9.491, 9.664], [10.12, 7.859, 2.726], [7.51, 6.207, 5.676], [9.845, 8.091, 8.892], [4.886, 6.991, 3.883], [4.668, 1.467, 9.336], [7.418, 7.516, 7.855], [0.344, 6.978, 0.2], [2.331, 7.814, 1.949], [8.945, 2.177, 9.164], [9.916, 1.771, 0.857], [4.102, 2.861, 1.052], [9.035, 4.777, 0.624], [3.752, 10.626, 2.003], [3.389, 7.779, 6.589], [1.395, 6.071, 7.932], [6.122, 0.988, 4.407]], "Si": [[1.192, 10.213, 10.653], [5.424, 6.669, 10.36], [10.408, 9.435, 2.574], [10.147, 9.575, 8.313], [7.787, 9.898, 1.687], [4.082, 9.241, 6.188], [4.481, 3.557, 2.528], [1.84, 7.552, 0.432], [9.066, 2.686, 5.04]], "Sn": [[5.206, 3.317, 9.882], [10.518, 3.26, 2.068], [7.779, 8.489, 9.511]], "Zn": [[6.846, 4.887, 4.357], [4.054, 6.87, 2.203], [6.918, 10.521, 5.589], [3.116, 5.87, 8.655], [9.834, 6.344, 1.539], [2.641, 1.389, 1.649], [5.566, 10.76, 8.337], [2.245, 8.913, 3.605], [4.568, 0.294, 3.696], [9.947, 10.284, 5.204], [0.116, 6.45, 4.029], [9.171, 5.224, 6.31], [10.703, 6.332, 9.222], [8.605, 7.835, 6.412], [8.114, 1.647, 0.283], [0.832, 4.181, 7.164], [8.368, 1.271, 7.6]]}}, "run_times": ["r²SCAN response to a field in our DFT code, 4 runs (100 to 103 atoms): 27 to 36 s each on one H100."]}